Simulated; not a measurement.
{"formula": "Zn2SeS", "space_group": "P3m1", "property": "electronic permittivity and Born charges", "method": {"name": "HSE06 perturbation theory, with the ions held, on the structure from r²SCAN", "program": "dft", "known_error": "In our tests of HSE06 on 19 crystals without moments, the electronic permittivity was typically 2% from the measured one, and at worst 35% too low."}, "notes": ["The indices and the reflectance, at normal incidence, hold well below the gap and above the vibrations, and the polarisability is by Clausius and Mossotti's relation. A single permittivity is a mean over directions, and the single index and the reflectance follow from the mean electronic permittivity. The principal indices are listed lowest first, and the birefringence is their spread.", "Tensors have x along a and y in the plane of a and b, and a Born tensor is that of the atom at its site's listed position, with a row for each direction of the field. An element's sites are numbered in the structure's order.", "The structure's stability wasn't tested in HSE06.", "The remaining notes are on the crystal's structure and ground state.", "The gap in r²SCAN is typically 20 to 30% too narrow, by our tests."], "caution": "The crystal's structure or ground state is in some doubt; see the notes after the results.", "structure": {"cell": {"a": 3.903, "c": 6.411}, "sites": [["Zn", "1a", 0, 0, 0], ["Zn", "1b", "1/3", "2/3", 0.4775], ["Se", "1a", 0, 0, 0.6166], ["S", "1b", "1/3", "2/3", 0.1136]], "relaxed_in": "r²SCAN", "starting_structure": "a calculated one from the Open Quantum Materials Database"}, "values": {"electronic_permittivity": 5.53, "refractive_index": 2.35, "principal_refractive_indices": [2.344, 2.344, 2.365], "birefringence": 0.021, "reflectance_below_the_gap": 0.163, "electronic_polarisability_Å3_per_formula_unit": 12.1, "electronic_permittivity_tensor": [[5.49, 0, 0], [0, 5.49, 0], [0, 0, 5.59]], "born_charges_e": [{"site": "Zn1", "mean": 2.06, "tensor": [[2.0, 0, 0], [0, 2.0, 0], [0, 0, 2.19]]}, {"site": "Zn2", "mean": 1.97, "tensor": [[1.95, 0, 0], [0, 1.95, 0], [0, 0, 1.99]]}, {"site": "Se", "mean": -1.92, "tensor": [[-1.9, 0, 0], [0, -1.9, 0], [0, 0, -1.96]]}, {"site": "S", "mean": -2.11, "tensor": [[-2.05, 0, 0], [0, -2.05, 0], [0, 0, -2.21]]}]}, "ground_state": {"method": "r²SCAN", "program": "dft", "energy_above_hull_meV_per_atom": 16, "magnetic_order": "none"}, "notes_on_the_results": {"notes": ["The remaining notes are on the crystal's structure and ground state.", "Another structure of this formula, one from the Materials Project in space group P-4m2, lies 6 meV per atom below the crystal."]}, "run_times": {"this_property": ["HSE06 single point (4 atoms, 75 k-points): 7 s on 16 vCPUs (AMD EPYC).", "HSE06 DFPT permittivity and Born charges with their ground state (4 atoms, 75 k-points, 600-point k-mesh for the field's response in a reduced basis, 18-point k-mesh for the exact exchange in that response): 3.6 min on 16 vCPUs (AMD EPYC).", "Together these used 60 vCPU-minutes."]}}